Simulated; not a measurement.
{"formula": "BiAlO3", "space_group": "R3c", "property": "electronic permittivity and Born charges", "method": {"name": "HSE06 perturbation theory, with the ions held, on the structure from r²SCAN", "program": "dft", "known_error": "In our tests of HSE06 on 19 crystals without moments, the electronic permittivity was typically 2% from the measured one, and at worst 35% too low."}, "notes": ["The indices and the reflectance, at normal incidence, hold well below the gap and above the vibrations, and the polarisability is by Clausius and Mossotti's relation. A single permittivity is a mean over directions, and the single index and the reflectance follow from the mean electronic permittivity. The principal indices are listed lowest first, and the birefringence is their spread.", "Tensors have x along a and y in the plane of a and b, and a Born tensor is that of the atom at its site's listed position, with a row for each direction of the field.", "The structure's stability wasn't tested in HSE06.", "The values leave out spin–orbit coupling.", "The remaining notes are on the crystal's structure and ground state.", "The measured crystal that matches it was made under high pressure, and may be only metastable at normal pressure.", "A real form can lie above another if it is made at high pressure or temperature. DFT can also misrank two forms, as r²SCAN puts rutile above anatase, and hcp Co above bcc.", "With spin–orbit coupling a gap in r²SCAN is usually too narrow, so it needn't be nearer the real one than the gap without."], "caution": "The crystal's structure or ground state is in some doubt; see the notes after the results.", "structure": {"cell": {"a": 5.373, "c": 13.357}, "sites": [["Bi", "6a", 0, 0, 0], ["Al", "6a", 0, 0, 0.2241], ["O", "18b", 0.1353, 0.3445, 0.295]], "relaxed_in": "r²SCAN", "starting_structure": "a measured one from the Crystallography Open Database"}, "values": {"electronic_permittivity": 5.21, "refractive_index": 2.28, "principal_refractive_indices": [2.251, 2.299, 2.299], "birefringence": 0.048, "reflectance_below_the_gap": 0.153, "electronic_polarisability_Å3_per_formula_unit": 7.76, "electronic_permittivity_tensor": [[5.28, 0, 0], [0, 5.28, 0], [0, 0, 5.06]], "born_charges_e": [{"site": "Bi", "mean": 4.89, "tensor": [[5.0, -0.27, 0], [0.27, 5.0, 0], [0, 0, 4.68]]}, {"site": "Al", "mean": 3.05, "tensor": [[3.08, -0.21, 0], [0.21, 3.08, 0], [0, 0, 3.01]]}, {"site": "O", "mean": -2.65, "tensor": [[-2.71, -0.2, 0.37], [-0.03, -2.67, 0.32], [0.36, 0.19, -2.56]]}]}, "ground_state": {"method": "r²SCAN", "program": "dft", "energy_above_hull_meV_per_atom": 53, "magnetic_order": "none"}, "notes_on_the_results": {"notes": ["The remaining notes are on the crystal's structure and ground state.", "Another structure of this formula, one built by analogy with a form of BiGaO₃, in space group Pcca, lies 7 meV per atom below the crystal.", "Without spin–orbit coupling, a wide gap in r²SCAN of an oxide of Bi is typically within about 10% of the measured edge of absorption."]}, "run_times": {"this_property": ["HSE06 single point (10 atoms, 3×3×3 k-mesh): 6 s on 16 vCPUs (AMD EPYC).", "HSE06 DFPT permittivity and Born charges with their ground state (10 atoms, 3×3×3 k-mesh, 4×4×4 k-mesh for the field's response in a reduced basis, 3×3×3 k-mesh for the exact exchange in that response): 3.9 min on 16 vCPUs (AMD EPYC).", "Together these used 64 vCPU-minutes."]}}